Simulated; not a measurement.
{"formula": "Ni2RhSe6", "space_group": "C2/m", "property": "orbital make-up of the electronic states", "method": {"name": "r²SCAN+rVV10, with Löwdin's projections of the states", "program": "our DFT code", "known_error": "In our tests on 61 crystals, our DFT code and VASP agreed within 0.05 eV on a centre and 1 point on a share nine times in ten, but another choice of orbitals often changes a share by 10 to 60% of itself, and typically moves a centre by 0.1 eV, or by 0.3 for an early metal's d and 0.7 for a metal's p."}, "notes": ["Our DFT code projects the states on free atoms' orbitals, made orthogonal by Löwdin's method, and our own script averages over energy, so counts and shares are approximate.", "A shell's centre is the mean energy of the middle 80% of its filled states, over all its element's atoms, and its marks are the means around their 10% and 90% points. Its count includes its share of the bonds, so a formally empty shell has one too.", "Energies are from the Fermi level, and states are counted down to −12 eV, or −17 for Se 4p. A shell may have gaps between its marks, so its centre is a mean and needn't be a level. Weight in a distant band can pull a mark far out, and the centre too.", "Densities of states are of both spins, and are converged to about 5%, except beside narrow peaks and in dips. Those at the Fermi level are averaged over about 0.1 eV, so beside a steep edge they take in its tail.", "The rest of the states lies in shells that aren't named, such as most elements' outer s, or in no orbital, as between the atoms. Most metals' empty p shells aren't projected on, so their neighbours' counts and shares take in part of that weight.", "These states are calculated without spin–orbit coupling, which would split Se 4p."], "values": {"filled_shells": {"Ni 3d": {"electrons_per_atom": 8.6, "centre_eV": -2.75, "lower_mark_eV": -4.5, "upper_mark_eV": -1.6}, "Rh 4d": {"electrons_per_atom": 7.9, "centre_eV": -2.72, "lower_mark_eV": -5.1, "upper_mark_eV": -0.9}, "Se 4p": {"electrons_per_atom": 4.3, "centre_eV": -3.59, "lower_mark_eV": -6.0, "upper_mark_eV": -0.9}}, "states_at_the_fermi_level_per_eV_per_atom": 0.24, "mean_states_per_eV_per_atom_in_ranges_from_the_fermi_level": {"−1.5 to 0 eV": 0.67, "−0.3 to 0 eV": 0.31, "0 to 0.3 eV": 0.25, "0 to 1.5 eV": 0.55}, "shares_at_the_fermi_level_percent": {"Se 4p": 68, "Ni 3d": 16, "Rh 4d": 11, "the rest": 5}, "states_at_the_fermi_level_per_eV_per_atom_of_its_element": {"Ni 3d": 0.17, "Rh 4d": 0.24, "Se 4p": 0.25}}, "structure": {"cell": {"a": 11.784, "b": 3.591, "c": 7.928, "beta": 96.35}, "sites": [["Ni", "4i", 0.3302, 0, 0.6658], ["Rh", "2a", 0, 0, 0], ["Se", "4i", 0.1424, 0, 0.5222], ["Se", "4i", 0.1971, 0, 0.1426], ["Se", "4i", 0.4758, 0, 0.206]], "relaxed_in": "r²SCAN+rVV10", "starting_structure": "a calculated one from the Alexandria database"}, "ground_state": {"method": "r²SCAN+rVV10", "program": "our DFT code", "energy_above_hull_meV_per_atom": 16, "magnetic_order": "none"}, "notes_on_the_results": {"notes": ["Within 1.5 eV of the Fermi level the density of states, per eV and atom and averaged over about 0.1 eV, is highest (1.10) at the lower end of that range. Within 1.5 eV of the Fermi level it is lowest (0.23) at +0.10 eV."]}, "run_times": {"this_property": ["Our DFT code, r²SCAN+rVV10 single point with density of states (9 atoms, 500 k-points, 3,249-point k-mesh for the density of states): 59 s on 16 vCPUs (AMD EPYC)."]}}